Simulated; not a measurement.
{"formula": "ZrP2O6F2", "space_group": "P-3m1", "property": "lattice thermal conductivity", "of": {"temperature_K": 600}, "method": {"name": "the phonons' Boltzmann equation with three-phonon, four-phonon and isotope scattering, and wave-like tunnelling between branches, on forces from r²SCAN+rVV10", "program": "The DFT code, phono3py 4.13 and FourPhonon 1.3, with our own scripts for the force constants", "known_error": "In our tests near 300 K, some in PBEsol, crystals that were too anharmonic for this method or had imaginary modes came out at 0.3 to 4 times the measured value."}, "notes": ["The crystal is taken as perfectly ordered, and any mixing of its elements on one kind of site, as in a solid solution, would usually lower the conductivity, and greatly if their masses differ widely.", "Wavevectors q are in the reciprocal axes of the conventional cell.", "The remaining notes are on the crystal's structure and ground state.", "The gap in r²SCAN+rVV10 is typically 20 to 30% too narrow, by our tests."], "caution": "Some of these results are doubtful; see the notes after them.", "structure": {"cell": {"a": 5.464, "c": 5.695}, "sites": [["Zr", "1a", 0, 0, 0], ["P", "2d", "1/3", "2/3", 0.2771], ["O", "6i", 0.1796, 0.8204, 0.2067], ["F", "2d", "1/3", "2/3", 0.549]], "relaxed_in": "r²SCAN+rVV10", "starting_structure": "a calculated one from the Open Quantum Materials Database"}, "values": {"conductivity_W_per_m_K": null}, "ground_state": {"method": "r²SCAN+rVV10", "program": "dft", "energy_above_hull_meV_per_atom": 0, "magnetic_order": "none"}, "notes_on_the_results": {"notes": ["The conductivity isn't settled, since the calculation gives its phonons a mean width of 30.4% of their frequencies, counting none as over 100%, which is too wide for the method, whose limit is 8%. That width may be the method's error, since the crystal has stiff bonds, with phonons up to 1304 cm⁻¹, and where such bonds swing, as in a molecular ion, this method can overstate four-phonon scattering. Without four-phonon scattering, whose calculated rates are unsure once they are so high, the mean width would be 6.7%. The fitted force constants give no imaginary phonon.", "Much of the heat would pass by tunnelling between modes, which this method overestimates in a crystal of weakly bound layers, chains or molecules. The solution itself came to 1.36 W/(m K), as a mean over directions. That and the figures below may be far off, and count as no values. In our tests, crystals that were too anharmonic mostly came out at 0.4 to 0.9 times their measured conductivities, but CuI at 4 times. The force constants were fitted to the forces in 92 randomly displaced supercells, with Born charges found by perturbation theory with r²SCAN.", "By direction, the solution came to 1.50 W/(m K) in the plane of a and b, and 1.08 along c. The lowest isn't settled, since much of it is tunnelling between modes, which this method overestimates across weakly bound layers or chains.", "The heat capacity is 2.66 MJ/(m³ K). In displacements as large as classical thermal motion's, the cubic forces are 19% of the harmonic ones. The strongest bonds set that figure, which says little of a loosely held atom. Over all the modes, most of which carry little heat, the phonons' widths are on average 30.4% of their frequencies, and would be 6.7% without four-phonon scattering. Four-phonon collisions make 51% of the scattering of those that carry the heat.", "Half of the heat is carried by phonons below 144 cm⁻¹, and nine tenths below 569, in a spectrum that reaches 1304 and whose widest gap runs from 600 to 890. Half is carried by free paths of over 0.41 nm, in modes that hold 5.3% of the heat capacity. Half is carried by phonons that are faster than 2.6 km/s, and half by those that live longer than 0.20 ps. These medians follow whichever modes still carry the heat, so more scattering can raise them.", "By frequency, in steps of 100 cm⁻¹ from zero, the shares of the heat are 34, 20, 16, 14, 3, 6, 0, 0, 0 and 1%, with 4% above 1000. By branch, counted from the lowest at each wavevector, the first 6 carry 6, 3, 10, 5, 12 and 15%, and the other 27 together 49%.", "These are the 8 modes with the largest shares of the heat on this mesh of 729 wavevectors, each with its number of equivalent wavevectors, its frequency, speed and lifetime, and their joint share: branch 5 at q = (1/9, 0, 0), ×6, 57 cm⁻¹, 6.9 km/s, 1.1 ps, 9.5%; branch 1 at q = (0, 0, 1/9), ×2, 14 cm⁻¹, 2.1 km/s, 5.9 ps, 1.4%; branch 6 at q = (1/9, 1/9, 1/9), ×12, 92 cm⁻¹, 4.7 km/s, 0.24 ps, 1.3%; branch 3 at q = (1/9, 0, 0), ×6, 32 cm⁻¹, 4.0 km/s, 0.39 ps, 1.1%; branch 6 at q = (2/9, 1/9, 0), ×12, 122 cm⁻¹, 3.4 km/s, 0.44 ps, 1.1%; branch 3 at q = (1/9, 1/3, 4/9), ×12, 93 cm⁻¹, 3.8 km/s, 0.34 ps, 1.0%; branch 6 at q = (2/9, 0, 1/9), ×6, 103 cm⁻¹, 5.2 km/s, 0.30 ps, 0.9%; branch 1 at q = (0, 1/9, 1/9), ×6, 20 cm⁻¹, 2.2 km/s, 1.3 ps, 0.9%. The modes nearest Γ also stand for the longer waves that the mesh misses, so their shares, and those of the lowest frequencies, depend on the mesh. The four-phonon rates are sampled at random, so the lifetime and share of a mode that is scattered mostly that way can be far off.", "It would be 76% higher without four-phonon scattering, the same with one isotope of each element, and the same by relaxation times. Tunnelling between modes gives 82% of it, or 1.1 W/(m K), which is left out of the shares of the heat above. In grains of 100 nm, whose walls scatter every phonon, it is 1.36 W/(m K), or 100% as much. That includes 1.1 W/(m K) of tunnelling, which was calculated again with the walls' scattering added to the modes' widths. Of the heat in those grains, tunnelling aside, half is carried below 150 cm⁻¹ and nine tenths below 571, and the lowest three branches carry 19%. Tunnelling isn't calculated again for the mean values without four-phonon scattering and with one isotope of each element, but is held at 1.1 W/(m K).", "By the fitted force constants, the lowest optical mode at Γ is 14 cm⁻¹, with 78% of its kinetic energy on O and 14% on F; and the lowest mode of the waves that double the cell, at L, is 24 cm⁻¹, with 33% of its kinetic energy on F, 31% on Zr and 29% on O. Under 40 cm⁻¹ the fit can be off by tens of cm⁻¹, and can hide a weak instability. A mode can be low because its atoms are heavy, so these shares needn't show which atom is held most loosely.", "At 600 K its phonons are strongly damped. Heat then also shifts their frequencies, which is left out, and can change the value by a third or more. The widths and the four-phonon share may be too high, and the conductivity too low, since the crystal has stiff bonds, with phonons up to 1304 cm⁻¹, and where such bonds swing, as in a molecular ion, this method can overstate four-phonon scattering.", "In its harmonic spectrum, by frozen waves, a mode at Γ or on the zone's boundary is too soft, beside the calculation's noise, to be sure of its frequency or that it's real.", "The remaining notes are on the crystal's structure and ground state.", "The crystal's relaxation began in space group P-3 with 11 atoms in the primitive cell, and ended within 0.03 Å of the higher symmetry of space group P-3m1."]}, "run_times": {"this_property": ["Drawing of randomly displaced supercells: 2 s on 4 vCPUs (Intel Xeon).", "r²SCAN+rVV10 single point, 76 runs: from 6 s (55 atoms, 2×2×2 k-mesh) to 14 s (55 atoms, 9 k-points) on 16 vCPUs (AMD EPYC), summing to 11 min.", "r²SCAN+rVV10 single point, 20 runs: from 14 s (33 atoms, 9 k-points) to 23 s (44 atoms, 6 k-points) on 4 vCPUs, summing to 6.1 min.", "r²SCAN DFPT permittivity and Born charges with their ground state (11 atoms, 72 k-points, further k-points of its own for the field's response): 8 s on 16 vCPUs (AMD EPYC).", "phono3py and FourPhonon, phonon Boltzmann transport with three-phonon scattering and randomly sampled four-phonon processes, after a fit of force constants to given forces (11 atoms, 729 three-phonon q-points): 3.2 min on 16 vCPUs (AMD EPYC).", "Together these used 4.2 vCPU-hours."]}}